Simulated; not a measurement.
{"formula": "C16H17NO3", "space_group": "P-1", "property": "orbital make-up of the electronic states", "method": {"name": "r²SCAN+rVV10, with Löwdin's projections of the states", "program": "our DFT code", "known_error": "In our tests on 61 crystals, our DFT code and VASP agreed within 0.05 eV on a centre and 1 point on a share nine times in ten, but another choice of orbitals often changes a share by 10 to 60% of itself, and typically moves a centre by 0.1 eV, or by 0.3 for an early metal's d and 0.7 for a metal's p."}, "notes": ["Our DFT code projects the states on free atoms' orbitals, made orthogonal by Löwdin's method, and our own script averages over energy, so counts and shares are approximate.", "A shell's centre is the mean energy of the middle 80% of its filled states, over all its element's atoms, and its marks are the means around their 10% and 90% points. Its count includes its share of the bonds, so a formally empty shell has one too.", "What a shell has below the lowest energy that is counted, as in the 2s bands of N, O and F, is left out, so its count can be short.", "Energies are from the valence-band top, and states are counted down to −12 eV. A shell may have gaps between its marks, so its centre is a mean and needn't be a level. Weight in a distant band can pull a mark far out, and the centre too.", "The shares of the highest filled and the lowest empty state are means over any states that are degenerate with them. Those within 0.3 eV can differ, since a flatter band nearby can outweigh that state.", "The rest of the states lies in shells that aren't named, such as most elements' outer s, or in no orbital, as between the atoms.", "The remaining notes are on the crystal's structure and ground state.", "In a crystal of molecules, the gap in r²SCAN+rVV10 was typically 35 to 45% narrower than by G₀W₀ in our tests."], "values": {"filled_shells": {"C 2p": {"electrons_per_atom": 2.8, "centre_eV": -4.74, "lower_mark_eV": -9.4, "upper_mark_eV": -1.4}, "H 1s": {"electrons_per_atom": 0.7, "centre_eV": -5.04, "lower_mark_eV": -9.6, "upper_mark_eV": -2.1}, "O 2p": {"electrons_per_atom": 4.5, "centre_eV": -3.51, "lower_mark_eV": -8.0, "upper_mark_eV": -0.4}, "N 2p": {"electrons_per_atom": 3.8, "centre_eV": -4.98, "lower_mark_eV": -9.7, "upper_mark_eV": -0.4}}, "shares_within_0.3_eV_of_the_valence_band_top_percent": {"C 2p": 70, "O 2p": 22, "N 2p": 7, "H 1s": 1, "the rest": 1}, "shares_within_0.3_eV_of_the_conduction_band_bottom_percent": {"C 2p": 81, "O 2p": 12, "N 2p": 4, "the rest": 3}, "shares_of_the_highest_filled_state_percent": {"C 2p": 73, "O 2p": 18, "N 2p": 7, "the rest": 1}, "shares_of_the_lowest_empty_state_percent": {"C 2p": 80, "O 2p": 12, "N 2p": 4, "the rest": 3}}, "structure": {"cell": {"a": 5.934, "b": 9.353, "c": 11.922, "alpha": 93.5, "beta": 97.86, "gamma": 102.33}, "sites": [["C", "2i", 0.0231, 0.2508, 0.4863], ["C", "2i", 0.1025, 0.8812, 0.5971], ["C", "2i", 0.145, 0.6956, 0.4439], ["C", "2i", 0.2422, 0.4876, 0.8624], ["C", "2i", 0.3056, 0.8442, 0.6745], ["C", "2i", 0.3035, 0.3644, 0.1599], ["C", "2i", 0.3205, 0.9967, 0.8491], ["C", "2i", 0.324, 0.1768, 0.007], ["C", "2i", 0.3277, 0.7868, 0.0845], ["C", "2i", 0.3508, 0.6171, 0.9294], ["C", "2i", 0.3545, 0.6656, 0.5207], ["C", "2i", 0.3649, 0.4326, 0.7854], ["C", "2i", 0.4087, 0.4942, 0.2258], ["C", "2i", 0.4233, 0.3065, 0.0807], ["C", "2i", 0.4411, 0.1307, 0.9263], ["C", "2i", 0.4776, 0.7992, 0.6035], ["H", "2i", 0.016, 0.0819, 0.351], ["H", "2i", 0.0535, 0.5964, 0.3889], ["H", "2i", 0.1032, 0.3401, 0.4387], ["H", "2i", 0.0697, 0.429, 0.8736], ["H", "2i", 0.166, 0.2227, 0.5423], ["H", "2i", 0.1285, 0.3046, 0.1666], ["H", "2i", 0.174, 0.9733, 0.5501], ["H", "2i", 0.1503, 0.1149, 0.014], ["H", "2i", 0.2053, 0.7788, 0.387], ["H", "2i", 0.2359, 0.7518, 0.7217], ["H", "2i", 0.2834, 0.3296, 0.7346], ["H", "2i", 0.2954, 0.5733, 0.5701], ["H", "2i", 0.3149, 0.5408, 0.2851], ["H", "2i", 0.3755, 0.2249, 0.3411], ["H", "2i", 0.4212, 0.9696, 0.2475], ["H", "2i", 0.4523, 0.1085, 0.4439], ["H", "2i", 0.4776, 0.632, 0.4701], ["O", "2i", 0.1368, 0.9189, 0.8688], ["O", "2i", 0.2074, 0.812, 0.1552], ["O", "2i", 0.2327, 0.6657, 0.0083], ["N", "2i", 0.4191, 0.9672, 0.7577]], "relaxed_in": "r²SCAN+rVV10", "starting_structure": "a measured one from the Crystallography Open Database"}, "ground_state": {"method": "r²SCAN+rVV10", "program": "our DFT code", "energy_above_hull_meV_per_atom": 146, "magnetic_order": "none"}, "run_times": {"this_property": ["Our DFT code, r²SCAN+rVV10 single point with density of states (74 atoms, 45 k-points, 300-point k-mesh for the density of states): 4.0 min on 16 vCPUs (Intel Xeon)."]}}